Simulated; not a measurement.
{"formula": "K3NaAm2O6", "space_group": "C2/c", "property": "magnetic ground state among collinear orders", "method": {"name": "r²SCAN", "program": "dft", "known_error": "On compounds of Ce, Yb and the actinides in our tests, it told rightly whether a magnet has a net moment or is an antiferromagnet in 29 of 41, and gave moments to 30 of 43 that have no magnetic order."}, "notes": ["The moments are spins alone, and a site's is that within a sphere whose radius is about 0.4 of its atom's shortest bond.", "A label such as Am1 counts that element's sites, in the structure's order.", "The values with spin–orbit coupling rest on a further run, with no atom moved and the spins started along c. All the others leave it out.", "Nearly all the compounds of Am from which the hull is built are copies of like elements' compounds, so a missing competing phase is likelier than usual.", "A partly filled 5f shell has several states in r²SCAN, and a calculation can end in one that is up to 0.1 eV per atom above the lowest, with another gap and another ranking of the magnetic orders. In our tests against measurement, r²SCAN bound trivalent americium too weakly, by about 0.8 eV for each Am atom, and tetravalent by 0.4. So it can make americium divalent where it really isn't.", "The moments on americium are the spins alone, without the orbital moment, which opposes the spin and is usually as large or larger. The real moments on americium, and their order, may be quite different, or they may vanish.", "r²SCAN puts the filled 5f levels of americium too high and the empty ones too low, so the real gap may be much wider than r²SCAN's, as it was by 1.5 to 2 eV in our tests of three dioxides."], "caution": "Some of these results are doubtful; see the notes after them.", "structure": {"cell": {"a": 6.061, "b": 10.483, "c": 12.408, "beta": 99.22}, "sites": [["K", "4c", 0.25, 0.25, 0], ["K", "8f", 0.2328, 0.078, 0.5001], ["Na", "4e", 0, 0.9148, 0.25], ["Am", "4e", 0, 0.2514, 0.25], ["Am", "4e", 0, 0.5855, 0.25], ["O", "8f", 0.101, 0.4117, 0.1551], ["O", "8f", 0.1538, 0.0993, 0.157], ["O", "8f", 0.1429, 0.267, 0.6525]], "relaxed_in": "r²SCAN", "starting_structure": "a guess, made by putting other elements into another crystal's structure, with its cell estimated from like compounds, by learned potentials and a fit to DFT's volumes"}, "values": {"magnetic_order": "ferromagnetic", "kind_of_order_is_decided_in_this_method": false, "net_moment_μB_per_formula_unit": 10.0, "magnetisation_T": 0.6, "site_moments_μB": {"Am1": 4.68, "Am2": 4.69, "O1": -0.12, "O2": -0.12, "O3": -0.09}, "with_spin_orbit": {"sizes_of_spin_moments_μB": {"Am": 4.47}, "net_spin_moment_μB_per_formula_unit": 9.68}, "without_it_on_the_same_k_points": {"sizes_of_spin_moments_μB": {"Am": 4.69}, "net_spin_moment_μB_per_formula_unit": 10.0}, "list_of_orders": [{"order": "parallel spins", "energy_meV_per_magnetic_atom": 0}, {"order": "spins opposed in none of the Am1–Am2 pairs at 3.50 Å, half at 6.44 Å and half of the Am1–Am1 pairs at 6.45 Å", "energy_meV_per_magnetic_atom": 0.1}, {"order": "spins opposed in none of the Am1–Am2 pairs at 3.50 Å, all at 6.44 Å and all of the Am1–Am1 pairs at 6.45 Å", "energy_meV_per_magnetic_atom": 0.2}, {"order": "spins opposed in all of the Am1–Am2 pairs at 3.50 Å, half at 6.44 Å and half of the Am1–Am1 pairs at 6.45 Å", "energy_meV_per_magnetic_atom": 117}]}, "ground_state": {"method": "r²SCAN", "program": "dft", "energy_above_hull_meV_per_atom": 0}, "notes_on_the_results": {"notes": ["By their coarse meshes of k-points, the list's energies can be several meV off.", "The magnetic order is undecided, since the lowest states are too close to rank with confidence. One of them has opposed spins and no net moment, and the values are for another.", "This is the lowest state found from 23 collinear starts. The list's distances and energies, per Am, are from rougher runs with fewer k-points, on the structure relaxed from parallel spins. The list leaves out further states, from +38 up."]}}